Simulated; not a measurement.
{"formula": "La4GeCBi", "space_group": "Cmcm", "property": "electric field gradients and quadrupole couplings", "method": {"name": "r²SCAN", "program": "dft", "known_error": "In our tests on 74 crystals, none a known magnet or with a U, 83 quadrupole couplings lay typically 10% from the measured ones, but small ones can be far off, and in four salts with nearly degenerate d orbitals Fe's Mössbauer splittings were mostly 1.6 to 3 times too large."}, "notes": ["The gradients are for atoms at rest. Vzz is the tensor's principal value of largest size. A coupling is the size of eQVzz/h, for the isotope's tabulated quadrupole moment Q (Stone, IAEA, INDC(NDS)-0833, 2021, and for Bi arXiv:2503.19488). A site's number counts its element's sites in the structure's order. The gradients are calculated with harder PAW data than usual, which can change the gradients at elements other than Bi by about a tenth.", "Spin–orbit coupling is left out, which can move the gradients at and beside Bi. In our tests it moved some heavy elements' by next to nothing, and Bi's in Bi₂Se₃ by over half.", "The gradients are those of the magnetic state, whose order, uneven filling of the orbitals or slight distortion can give a site a gradient or an asymmetry that the structure's symmetry forbids. Where it makes a site's atoms differ, the largest is given. An NQR line leaves out the hyperfine field of that order, which would split it."], "caution": "Some of these results are doubtful; see the notes after them.", "values": {"sites": {"La1": {"Vzz_1e21_V_per_m2": -5.55, "asymmetry": 0.77, "isotope": "139La", "quadrupole_coupling_size_MHz": 27.7, "highest_NQR_line_MHz": 5.55}, "La2": {"Vzz_1e21_V_per_m2": -18.0, "asymmetry": 0.19, "isotope": "139La", "quadrupole_coupling_size_MHz": 89.4, "highest_NQR_line_MHz": 19.1}, "La3": {"Vzz_1e21_V_per_m2": -35.0, "asymmetry": 0.17, "isotope": "139La", "quadrupole_coupling_size_MHz": 174, "highest_NQR_line_MHz": 37.2}, "Ge": {"Vzz_1e21_V_per_m2": -6.34, "asymmetry": 0.27, "isotope": "73Ge", "quadrupole_coupling_size_MHz": 30.1, "highest_NQR_line_MHz": 4.98}, "C": {"Vzz_1e21_V_per_m2": 1.46, "asymmetry": 0.09}, "Bi": {"Vzz_1e21_V_per_m2": -17.4, "asymmetry": 0.65, "Vzz_axis": "along b (towards a neighbouring La)", "isotope": "209Bi", "quadrupole_coupling_size_MHz": 178, "highest_NQR_line_MHz": 28.6}}}, "structure": {"cell": {"a": 7.1, "b": 16.947, "c": 7.114}, "sites": [["La", "4c", 0, 0.0686, 0.25], ["La", "4c", 0, 0.4122, 0.25], ["La", "8d", 0.25, 0.25, 0], ["Ge", "4c", 0, 0.8857, 0.25], ["C", "4c", 0, 0.272, 0.25], ["Bi", "4c", 0, 0.6092, 0.25]], "relaxed_in": "r²SCAN", "starting_structure": "a calculated one from the Alexandria database"}, "ground_state": {"method": "r²SCAN", "program": "dft", "energy_above_hull_meV_per_atom": 89, "magnetic_order": "ferromagnetic", "kind_of_order_is_decided_in_this_method": false}, "notes_on_the_results": {"notes": ["By Löwdin's projections, Bi's p orbital along the axis of Vzz holds 1.32 electrons, and the two across it 1.29 each on average. These counts move charge from anions to cations, so they compare only between sites with like neighbours, and to about 0.03 electron. In our tests an imbalance of under 0.2 electron followed the gradient poorly.", "At La1, La2, La3, Ge and C, a coarser mesh of k-points may change the gradient by up to a quarter, or by 0.04 × 10²¹ V/m² where it is small.", "The remaining notes are on the crystal's structure and ground state.", "The magnetic order is undecided, since a rougher run with opposed spins, which are slight within the atomic spheres, ended near or below parallel spins and wasn't followed up. DFT often gives a metal weak moments that the real one lacks, so this one's may not be real."]}, "run_times": {"this_property": ["r²SCAN single point with electric field gradients, 2 runs (14 atoms, spin-polarised, 800 eV cutoff): 58 s (200 k-points) and 6.0 min (480 k-points) on 16 vCPUs.", "r²SCAN single point (14 atoms, 200 k-points, spin-polarised): 1.9 min on 16 vCPUs (Intel Xeon).", "Together these used 2.4 vCPU-hours."]}}